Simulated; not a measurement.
{"formula": "TbAl4", "space_group": "Imma", "property": "plasma frequency and Fermi velocity", "method": {"name": "r²SCAN", "program": "Our DFT code and BoltzTraP2 26.3.1", "known_error": "In our tests on 28 metals, its plasma frequencies missed the measured ones by 13% in the median and were mostly too high, most of all in the magnets Fe and FeSn, at 1.7 and 2.6 times the measured."}, "notes": ["BoltzTraP2 interpolated the bands from 3480 irreducible k-points. The sums over the Fermi surface are at 300 K, without spin–orbit coupling. The plasma frequency is Drude's, unscreened. All electrons are taken to have one mean free path λ, which isn't calculated. Correlations that make electrons heavier are left out.", "The remaining notes are on the crystal's structure and ground state.", "Tb is calculated as trivalent, with its 4f electrons held in the core, so their moment and levels are left out. Its PAW file is pslibrary's, regenerated with an added f projector that was set by agreement with VASP."], "structure": {"cell": {"a": 4.405, "b": 6.258, "c": 13.672}, "sites": [["Tb", "4e", 0, 0.25, 0.3875], ["Al", "4a", 0, 0, 0], ["Al", "4e", 0, 0.25, 0.6134], ["Al", "8h", 0, 0.0366, 0.8019]], "relaxed_in": "r²SCAN", "starting_structure": "a calculated one from the Materials Project"}, "values": {"plasma_frequency_eV": 3.99, "rms_fermi_velocity_1e5_m_per_s": 6.7, "resistivity_times_mean_free_path_1e-16_ohm_m2": 22.8, "lowest_plasma_frequency_eV": 3.2, "highest_plasma_frequency_eV": 5.13, "resistivity_times_mean_free_path_along_best_axis_1e-16_ohm_m2": 15.0, "resistivity_times_mean_free_path_along_worst_axis_1e-16_ohm_m2": 31.7}, "ground_state": {"method": "r²SCAN", "program": "our DFT code", "energy_above_hull_meV_per_atom": 13, "magnetic_order_without_4f_moments": "none"}, "notes_on_the_results": {"notes": ["The plasma frequency is 5.13 eV along a, 3.34 along c and 3.20 along b, with a root mean square of 3.99. On their own k-mesh, these sums have 0.26 states per eV and atom at the Fermi level.", "The resistivity times λ is 15.0 × 10⁻¹⁶ Ω m² along a, 29.9 along c and 31.7 along b, with a harmonic mean of 22.8."]}, "run_times": {"this_property": ["Our DFT code, r²SCAN single point with band energies, 10 runs (10 atoms, 240 k-points): from 5 s (bands at 77 k-points) to 24 s (bands at 1,740 k-points) on 16 vCPUs (AMD EPYC), summing to 2.4 min.", "BoltzTraP2, band interpolation and Boltzmann transport, 4 runs (10 atoms): from 6 s (4 bands, 77 irreducible k-points) to 17 s (5 bands, 1,268 irreducible k-points) on 4 vCPUs (AMD EPYC), summing to 38 s.", "BoltzTraP2, band interpolation and Boltzmann transport (10 atoms, 5 bands, 3,480 irreducible k-points): 57 s on 32 vCPUs (AMD EPYC).", "Together these used 71 vCPU-minutes."]}}